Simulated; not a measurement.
{"formula": "U2In3Sn3", "space_group": "Pmmm", "property": "relaxed structure and formation energy", "method": {"name": "r²SCAN", "program": "dft", "known_error": "On compounds of Pa to Cm in our tests, with or without rVV10, it missed over 50 measured formation enthalpies by 0.07 to 0.08 eV per atom and 147 volumes by 2.2% on average. Its competing phases and elements may have used any of our builds. Put on one zero, their energies agreed within 0.13 meV per atom in nine of ten, but about one magnetic run in fifty ended in another state."}, "notes": ["A learned potential took the relaxation's first steps, and DFT finished it. No distortion of lower symmetry was looked for, except any that an order of spins or orbitals brings, so the crystal may be unstable against one.", "The values with spin–orbit coupling rest on a further run, with no atom moved and the spins started along c. All the others leave it out. With Pa to Cm we haven't tested the coupling's effect on the formation energy against measurement, and it can differ much between functionals and between programs.", "The hull is built from a list of measured and predicted phases of these elements, in the same method. Most of those were relaxed by a learned potential and then loosely by DFT, which in a few left the potential's cell as it was.", "In our tests the cohesive energies of Th to Cm missed by up to 1 eV per atom.", "The states at the Fermi level are averaged over about 0.1 eV.", "A label such as In1 counts that element's sites, in the structure's order.", "Our list of phases has no other structure of this formula, so none was compared.", "The relaxed crystal is itself among the listed phases, one from the Materials Project.", "r²SCAN puts grey tin, the reference for Sn, about 0.1 eV per atom too far below white tin, the metal (against the real difference in Mehl et al., arXiv:2010.07168). So a metal's formation energy can be about 0.1 eV too high for each Sn atom, as our fit to measured intermetallics also finds, with a wide scatter. That changes its energy above the hull only where elemental Sn is a competing phase.", "A partly filled 5f shell has several states in r²SCAN, and a calculation can end in one that is up to 0.1 eV per atom above the lowest, with another gap and another ranking of the magnetic orders. In our tests, r²SCAN's volumes for metals with moments on uranium ran from 4% too small to 7% too large.", "The moments on uranium are the spins alone, without the orbital moment, which opposes the spin and is usually as large or larger. The real moments on uranium, and their order, may be quite different, and in many such metals they vanish.", "Uranium has no stable isotope, so this crystal is radioactive.", "DFT can miss strong correlation in the 5f bands of uranium, so the real states at the Fermi level may be quite different.", "r²SCAN can give a metal moments that are too large, or that the real one lacks, and can choose the wrong order."], "structure": {"cell": {"a": 4.655, "b": 4.758, "c": 9.122}, "sites": [["U", "2q", 0, 0, 0.2533], ["In", "1e", 0, 0.5, 0], ["In", "2t", 0.5, 0.5, 0.2462], ["Sn", "1b", 0.5, 0, 0], ["Sn", "1d", 0.5, 0, 0.5], ["Sn", "1g", 0, 0.5, 0.5]], "relaxed_in": "r²SCAN", "before_relaxation": {"source": "a calculated one from the Materials Project", "space_group": "Pmmm", "cell": {"a": 4.642, "b": 4.749, "c": 9.127}, "sites": [["U", "2q", 0, 0, 0.2541], ["In", "1e", 0, 0.5, 0], ["In", "2t", 0.5, 0.5, 0.2473], ["Sn", "1b", 0.5, 0, 0], ["Sn", "1d", 0.5, 0, 0.5], ["Sn", "1g", 0, 0.5, 0.5]]}}, "values": {"formation_energy_eV_per_atom": -0.302, "energy_above_hull_meV_per_atom": 0, "cohesive_energy_eV_per_atom": 3.79, "band_gap_eV": 0.0, "states_at_fermi_level_per_eV_per_atom": 0.57, "unenhanced_sommerfeld_coefficient_mJ_per_K2_per_mol_of_atoms": 1.34, "density_g_per_cm3": 9.67, "volume_Å3_per_atom": 25.26, "magnetic_order": "antiferromagnetic", "kind_of_order_is_decided_in_this_method": true, "net_moment_μB_per_formula_unit": 0.0, "formation_energy_with_spin_orbit_eV_per_atom": -0.296, "band_gap_with_spin_orbit_eV": 0.0, "states_at_fermi_level_with_spin_orbit_per_eV_per_atom": 0.57, "dimensions_of_bonding": 3, "is_polar": false, "nearest_neighbours_Å": {"In–In": 3.23, "U–Sn": 3.24, "In–Sn": 3.27}, "neighbours": {"U": "6 Sn (2 at 3.24, 2 at 3.27 and 2 at 3.28 Å) and 6 In (2 at 3.32 and 4 at 3.33 Å) [cuboctahedron]", "In1": "4 In at 3.23 Å, 4 U at 3.32 Å and 4 Sn at 3.33 Å [cuboctahedron]", "In2": "2 In at 3.23 Å, 6 Sn (2 at 3.27, 2 at 3.28 and 2 at 3.32 Å) and 4 U at 3.33 Å [cuboctahedron]", "Sn1": "8 In (4 at 3.27 and 4 at 3.33 Å) and 4 U at 3.28 Å [cuboctahedron]", "Sn2": "4 U at 3.24 Å, 4 In at 3.32 Å and 4 Sn at 3.33 Å [cuboctahedron]", "Sn3": "4 U at 3.27 Å, 4 In at 3.28 Å and 4 Sn at 3.33 Å [cuboctahedron]"}, "lowest_mixture_of_other_formulas": [{"formula": "UIn2Sn", "space_group": "P4/mmm", "share_of_atoms": 0.75, "formation_energy_eV_per_atom": -0.306, "structure_is_from": "Alexandria"}, {"formula": "USn3", "space_group": "Pm-3m", "share_of_atoms": 0.25, "formation_energy_eV_per_atom": -0.253, "structure_is_from": "the Materials Project"}], "energy_above_that_mixture_meV_per_atom": -9}, "notes_on_the_results": {"notes": ["The formation energy is relative to α-U, tetragonal In and grey Sn."]}, "run_times": {"relaxation_and_ground_state": ["r²SCAN single point, 8 runs (8 atoms): from 15 s (180 k-points, light settings) to 52 s (180 k-points, spin-polarised, light settings) on 4 vCPUs (Intel Xeon), summing to 5.5 min.", "r²SCAN single point, 16 runs (spin-polarised): from 13 s (16 atoms, 90 k-points, light settings) to 50 s (8 atoms, 448 k-points) on 16 vCPUs (Intel Xeon), summing to 5.8 min.", "r²SCAN relaxation, 4 runs (8 atoms, spin-polarised): from 2.4 min (196 k-points, 5 steps) to 15 min (448 k-points, 5 steps) on 16 vCPUs (Intel Xeon), summing to 26 min.", "r²SCAN single point (8 atoms, 448 k-points, spin-polarised): 5.2 min on 16 vCPUs (Intel Xeon).", "r²SCAN single point with band energies (8 atoms, 448 k-points, bands at 203 k-points, spin-polarised): 63 s on 16 vCPUs (Intel Xeon).", "r²SCAN single point with density of states (8 atoms, 108 k-points, 864-point k-mesh for the density of states, spin-polarised): 40 s on 16 vCPUs (Intel Xeon).", "r²SCAN+SOC single point with density of states (8 atoms, 108 k-points, 864-point k-mesh for the density of states): 2.0 min on 16 vCPUs (Intel Xeon).", "Together these used 11 vCPU-hours."]}}